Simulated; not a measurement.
{"material": "amorphous Mo₇₀B₃₀", "family": "amorphous metals", "design": {"base": "Mo", "second": "B", "second_percent": 30, "third": null, "third_percent": 0, "fourth": null, "fourth_percent": 0}, "nominal_atomic_percent": {"B": 30.0, "Mo": 70.0}, "method": "The learned potential PET-MAD-S 1.6 cooled 6 melts of about 100 atoms (starting temperature 3900 to 4200 K) at 110 K/ps, with its pressure corrected to DFT's, to 45% of their starting temperature, and then to 300 K in a few ps. r²SCAN then relaxed each glass's atoms and volume at 0 K. So fast a quench leaves more disorder than a real glass has, and the composition may really crystallise or unmix. VASP then calculated the cells in r²SCAN at one k-point, without spin. A cell counts as relaxed if no force is over 0.15 eV/Å. A learned potential proposes how the ions follow a strain, and directions in which it slides are pinned. That can leave one cell's modulus a fifth too high. The moduli are Voigt's averages, an upper bound. Neighbours are counted within the mean of their solid-angle shells (but within 0.4 Å of the sum of their covalent radii for a pair of B or P with B, Si, P or Ge), and their means are over the atoms. The mean bond length averages each kind of bond's median. The formation energy is from the elements' crystals and molecules, whose runs had their own cutoff and k-meshes, with no correction.", "check_against_measurements": {"summary": "Against measurements on amorphous metals, this method's mean error, and its root-mean-square error in a change, were: density 3% high and 9% (31 cases); Young's modulus 9% low and 17% (58 cases, and 2 with no value). Over amorphous materials of all sorts, they were 1% high and 2% for 50 bond lengths, and 1% high and 13% for 53 coordination numbers. No formation energy or thermal conductivity was compared. Magnetisations were compared almost only for alloys rich in Fe, Co and Ni. The spins start parallel, so a dilute alloy can keep a moment here and really be no ferromagnet, as Co₄₅Y₅₅ did, with 0.12 T.", "properties": {"density": {"bar": "missed, with an error in a change of 9%, against a bar of 5.5% and 80% for predicting no change", "least_change_taken_as_resolved": "10%"}, "Young's modulus": {"bar": "missed, with an error in a change of 17% (20% among films), against a bar of 11% and 81% for predicting no change", "least_change_taken_as_resolved": "22%"}}}, "known_limit": "The mean bond length averages each kind of bond's median length, by their numbers. So it isn't a true mean, and can't show a tail of long bonds.", "density_g_per_cm3": {"mean": 9.001, "standard_error": 0.011, "cells": 6}, "youngs_modulus_gpa": null, "mean_coordination": {"mean": 11.883, "standard_error": 0.067, "cells": 6}, "mean_bond_length_angstrom": {"mean": 2.655, "standard_error": 0.003, "cells": 6}, "formation_energy_ev_per_atom": {"mean": -0.008, "standard_error": 0.003, "cells": 6}, "reuss_lower_bound_on_youngs_modulus_gpa": null, "neighbours": {"B": {"B": {"number": 0.767, "median_distance_angstrom": 1.812}, "Mo": {"number": 7.85, "median_distance_angstrom": 2.362}}, "Mo": {"B": {"number": 3.364, "median_distance_angstrom": 2.362}, "Mo": {"number": 9.919, "median_distance_angstrom": 2.881}}}, "notes_on_the_results": {"why_null": "Values of youngs_modulus_gpa and reuss_lower_bound_on_youngs_modulus_gpa that aren't known to be sound are left out.", "remarks": ["Cell 1 gave no elastic constants. The learned potential, which proposes the ions' moves, kept sliding into other minima."]}, "run_times": ["melt and quench on the learned potential PET-MAD-S 1.6 (with VASP's single points, to correct its pressure), 6 runs (100 atoms): 5,164 to 6,018 s each on 4 vCPUs (AMD EPYC).", "r²SCAN relaxation in VASP, 6 runs (100 atoms): 1,221 to 3,473 s each on 16 vCPUs (AMD EPYC).", "r²SCAN elastic constants in VASP, with no result: 342 s on 16 vCPUs (AMD EPYC).", "r²SCAN elastic constants in VASP, 5 runs (100 atoms): 1,393 to 2,143 s each on 16 vCPUs (AMD EPYC)."]}